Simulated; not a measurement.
{"guest": "S", "face": "CoSi₂(111)", "about": "S in place of Si, from the face inwards. That bears on whether it gathers at the face of a growing film of CoSi2, or is buried in it. The face was cut from the crystal with a = 5.35 Å, with Si outermost. ", "method": "Plane-wave PAW DFT in VASP 6.6.1, with its usual datasets at 450 eV. rev-vdW-DF2 made the structures, from the proposals of the learned potential PET-MAD. RPBE, BEEF-vdW and r²SCAN+rVV10 are single points on those, with all lengths scaled to each one's own lattice. The face is an ideal one, in a small cell with no other defect, and energies are electronic unless they say otherwise. The slab is Co16Si32, 10.7 Å thick with its lowest 12 atoms held, in a cell of 0.50 nm² by 24.3 Å. Its k-mesh is 3×3 for structures and 5×5 for energies, which are extrapolated from a Gaussian smearing of 0.2 eV, and have a dipole correction. The slab's runs have no spin, and each state was tested for a magnet from one start in rev-vdW-DF2. Against rev-vdW-DF2's, lengths are +0.7% in RPBE, +0.2% in BEEF-vdW, -0.7% in r²SCAN+rVV10. The guest is counted from H2S less H2, in the gas, and the atom that it replaces from solid Si, which needn't be in equilibrium with this compound.", "search": "One Si atom was replaced in each of 4 of its planes. At each site, PET-MAD relaxed 32 starts up to 1.5 Å off the site, and DFT the lowest one or two that stayed within 2.4 Å of it and left the other atoms on theirs. Any structure in which whole planes of the film had slid was set aside, even if lower, since these values are for the unfaulted film. The guest may be lower between the atoms, on top of the face, or where a neighbour has filled the site, none of which is sought here, and nor is any barrier.", "known_errors": ["Our check against measurements, mostly quoted ones, had only lone atoms in pure metals, with no halogen and only two on a lattice site. It added the interstitials' zero-point energies. For the deepest H's energy against the enthalpy of solution in the bulk, in 14 cases (H), rev-vdW-DF2 was off by a mean 0.11 eV (24% of their mean size), and by 21% in the changes between them, which met our mark. The first figure is 42% in RPBE, 52% in BEEF-vdW and 23% in r²SCAN+rVV10. For the face's state against the deepest, beside the enthalpy of segregation, in 15 cases (C, S, Si and H), rev-vdW-DF2 was off by a mean 0.29 eV (23% of their mean size), and by 56% in the changes between them, which missed our mark. The first figure is 25% in RPBE, 25% in BEEF-vdW and 30% in r²SCAN+rVV10. Those on a lattice site were off by 0.70 eV (50%) and 0.75 eV (79%), against measurements that we had marked beforehand as weak.", "In random samples, the differences between a case's states and tops moved by a mean 0.01 eV (1% of their mean size) and at most 0.10 eV, in 174 cases, with two more k-points each way in rev-vdW-DF2. Lone atoms' formation energies then moved by a mean 0.01 eV (1% of their mean size) and at most 0.14 eV, in 171 cases. The Bader charges' grid wasn't tested.", "Our DFT code, a second code with its own datasets, differed on the energies between states and tops by a mean 0.02 eV (1% of their mean size) and at most 0.14 eV, in 122 cases, and in r²SCAN+rVV10 by a mean 0.02 eV (1% of their mean size) and at most 0.15 eV, in 122 cases. It didn't repeat the formation energies.", "On lattice sites, a larger slab moved those differences in rev-vdW-DF2 by a mean 0.11 eV (13% of their mean size) and at most 0.53 eV, in 18 cases, and the formation energies by a mean 0.09 eV (5% of their mean size) and at most 0.59 eV, in 20 cases.", "Between the atoms, a larger slab moved those differences in rev-vdW-DF2 by a mean 0.08 eV (4% of their mean size) and at most 0.37 eV, in 9 cases, and the formation energies by a mean 0.05 eV (4% of their mean size) and at most 0.20 eV, in 9 cases.", "With three times the starts, on the same potential, 1 of 119 states and 1 of 15 tops were new or over 0.05 eV lower."], "sites": [{"site_under_the_outermost_atoms_Å": 0.0, "the_guest_lies": "in the site", "formation_energy_eV": {"rev-vdW-DF2": -0.86, "RPBE": -0.38, "BEEF-vdW": -0.73, "r²SCAN+rVV10": -0.88, "range": "0.50 eV, 70% of their mean size", "signs": "agree"}, "energy_over_that_at_6.1_Å_eV": {"rev-vdW-DF2": -1.65, "RPBE": -1.8, "BEEF-vdW": -1.81, "r²SCAN+rVV10": -1.85, "range": "0.20 eV, 11% of their mean size", "signs": "agree"}, "in_rev-vdW-DF2": {"move_off_the_site_Å": 0.09, "height_over_the_clean_face's_outermost_atoms_Å": 0.09, "nearest_neighbours_Å": {"Co": [2.24, 2.24, 2.24]}, "bader_charge_e": -0.52, "largest_move_of_a_film_atom_Å": 0.08, "it_and_its_neighbours_Å": "S 0.00 0.00 0.09; Co -1.83 1.05 -0.66; Co 1.83 1.05 -0.66; Co 0.00 -2.11 -0.66"}}, {"site_under_the_outermost_atoms_Å": 1.5, "the_guest_lies": "in the site", "formation_energy_eV": {"rev-vdW-DF2": 0.67, "RPBE": 1.34, "BEEF-vdW": 0.99, "r²SCAN+rVV10": 0.89, "range": "0.67 eV, 69% of their mean size", "signs": "agree"}, "energy_over_that_at_6.1_Å_eV": {"rev-vdW-DF2": -0.11, "RPBE": -0.07, "BEEF-vdW": -0.09, "r²SCAN+rVV10": -0.07, "range": "0.04 eV, of values near zero", "signs": "agree"}, "in_rev-vdW-DF2": {"move_off_the_site_Å": 0.03, "height_over_the_clean_face's_outermost_atoms_Å": -1.43, "nearest_neighbours_Å": {"Co": [2.22, 2.25, 2.25, 2.25]}, "bader_charge_e": -0.58, "largest_move_of_a_film_atom_Å": 0.13, "it_and_its_neighbours_Å": "S 0.00 0.00 -1.43; Co 0.00 0.00 -3.65; Co 0.00 2.13 -0.70; Co -1.85 -1.07 -0.70; Co 1.85 -1.07 -0.70"}}, {"site_under_the_outermost_atoms_Å": 4.5, "the_guest_lies": "in the site", "formation_energy_eV": {"rev-vdW-DF2": 0.8, "RPBE": 1.42, "BEEF-vdW": 1.09, "r²SCAN+rVV10": 0.98, "range": "0.62 eV, 58% of their mean size", "signs": "agree"}, "energy_over_that_at_6.1_Å_eV": {"rev-vdW-DF2": 0.01, "RPBE": 0.01, "BEEF-vdW": 0.01, "r²SCAN+rVV10": 0.01, "range": "0.00 eV, of values near zero", "signs": "too near zero to tell"}, "in_rev-vdW-DF2": {"move_off_the_site_Å": 0.02, "height_over_the_clean_face's_outermost_atoms_Å": -4.56, "nearest_neighbours_Å": {"Co": [2.23, 2.25, 2.25, 2.25]}, "bader_charge_e": -0.57, "largest_move_of_a_film_atom_Å": 0.1, "it_and_its_neighbours_Å": "S 0.00 0.00 -4.56; Co 0.00 0.00 -6.78; Co 0.00 2.12 -3.81; Co 1.84 -1.06 -3.81; Co -1.84 -1.06 -3.81"}}, {"site_under_the_outermost_atoms_Å": 6.1, "the_guest_lies": "in the site", "formation_energy_eV": {"rev-vdW-DF2": 0.78, "RPBE": 1.41, "BEEF-vdW": 1.08, "r²SCAN+rVV10": 0.96, "range": "0.63 eV, 60% of their mean size", "signs": "agree"}, "in_rev-vdW-DF2": {"move_off_the_site_Å": 0.01, "height_over_the_clean_face's_outermost_atoms_Å": -6.1, "nearest_neighbours_Å": {"Co": [2.22, 2.25, 2.25, 2.25]}, "bader_charge_e": -0.58, "largest_move_of_a_film_atom_Å": 0.1, "it_and_its_neighbours_Å": "S 0.00 0.00 -6.10; Co 0.00 0.00 -3.88; Co -1.85 1.07 -6.82; Co 1.85 1.07 -6.82; Co 0.00 -2.13 -6.82"}}], "run_times": ["rev-vdW-DF2 single points on a crystal at several volumes in VASP, 2 runs (2 to 3 atoms): 390 to 395 s each on 16 vCPUs (AMD EPYC).", "RPBE single points on a crystal at several volumes in VASP, 2 runs (2 to 3 atoms): 23 to 37 s each on 16 vCPUs (AMD EPYC).", "BEEF-vdW single points on a crystal at several volumes in VASP, 2 runs (2 to 3 atoms): 395 to 445 s each on 16 vCPUs (AMD EPYC).", "r²SCAN+rVV10 single points on a crystal at several volumes in VASP, 2 runs (2 to 3 atoms): 148 to 367 s each on 16 vCPUs (AMD EPYC).", "a search with the learned potential PET-MAD, 5 runs (48 atoms): 32 to 49 s each on 16 vCPUs (AMD EPYC, Intel Xeon).", "rev-vdW-DF2 relaxation of a slab in VASP, with the learned potential PET-MAD choosing the steps, 6 runs (48 atoms): 224 to 344 s each on 16 vCPUs (AMD EPYC, Intel Xeon).", "rev-vdW-DF2 single point on a slab in VASP, with Bader's charges by critic2, 5 runs (48 atoms): 419 to 652 s each on 16 vCPUs (AMD EPYC, Intel Xeon).", "RPBE, BEEF-vdW and r²SCAN+rVV10 single points on a slab in VASP, 5 runs (48 atoms): 1,314 to 1,640 s each on 16 vCPUs (AMD EPYC, Intel Xeon).", "rev-vdW-DF2 test for spin in VASP, 5 runs (48 atoms): 543 to 780 s each on 16 vCPUs (AMD EPYC, Intel Xeon).", "rev-vdW-DF2 relaxation of a molecule, and its single points in four functionals, in VASP, 2 runs (2 to 3 atoms): 132 to 206 s each on 16 vCPUs (AMD EPYC)."]}